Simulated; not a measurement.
{"formula": "MnPd12Pt3", "space_group": "P4/mmm", "property": "orbital make-up of the electronic states", "method": {"name": "r²SCAN, with Löwdin's projections of the states", "program": "our DFT code", "known_error": "In our tests on 61 crystals, our DFT code and VASP agreed within 0.05 eV on a centre and 1 point on a share nine times in ten, but another choice of orbitals often changes a share by 10 to 60% of itself, and typically moves a centre by 0.1 eV, or by 0.3 for an early metal's d and 0.7 for a metal's p."}, "notes": ["Our DFT code projects the states on free atoms' orbitals, made orthogonal by Löwdin's method, and our own script averages over energy, so counts and shares are approximate.", "A shell's centre is the mean energy of the middle 80% of its filled states, over all its element's atoms, and its marks are the means around their 10% and 90% points. Its count includes its share of the bonds, so a formally empty shell has one too.", "Energies are from the Fermi level, and states are counted down to −12 eV. A shell may have gaps between its marks, so its centre is a mean and needn't be a level. Weight in a distant band can pull a mark far out, and the centre too.", "Densities of states are of both spins, and are converged to about 5%, except beside narrow peaks and in dips. Those at the Fermi level are averaged over about 0.1 eV, so beside a steep edge they take in its tail.", "The rest of the states lies in shells that aren't named, such as most elements' outer s, or in no orbital, as between the atoms. Most metals' empty p shells aren't projected on, so their neighbours' counts and shares take in part of that weight.", "These states are calculated without spin–orbit coupling, which would split Pt 5d.", "The remaining notes are on the crystal's structure and ground state.", "r²SCAN can give a metal moments that are too large, or that the real one lacks, and can choose the wrong order."], "values": {"filled_shells": {"Mn 3d": {"electrons_per_atom": 5.4, "centre_eV": -2.79, "lower_mark_eV": -4.6, "upper_mark_eV": -1.0}, "Pd 4d": {"electrons_per_atom": 9.3, "centre_eV": -2.67, "lower_mark_eV": -4.9, "upper_mark_eV": -0.6}, "Pt 5d": {"electrons_per_atom": 9.0, "centre_eV": -2.93, "lower_mark_eV": -5.1, "upper_mark_eV": -0.5}}, "states_at_the_fermi_level_per_eV_per_atom": 1.33, "mean_states_per_eV_per_atom_in_ranges_from_the_fermi_level": {"−1.5 to 0 eV": 1.64, "−0.3 to 0 eV": 1.62, "0 to 0.3 eV": 0.99, "0 to 1.5 eV": 0.46}, "shares_at_the_fermi_level_percent": {"Pd 4d": 71, "Pt 5d": 23, "Mn 3d": 1, "the rest": 5}, "states_at_the_fermi_level_per_eV_per_atom_of_its_element": {"Mn 3d": 0.14, "Pd 4d": 1.26, "Pt 5d": 1.62}}, "structure": {"cell": {"a": 3.901, "c": 15.742}, "sites": [["Mn", "1a", 0, 0, 0], ["Pd", "1c", 0.5, 0.5, 0], ["Pd", "1d", 0.5, 0.5, 0.5], ["Pd", "2h", 0.5, 0.5, 0.2484], ["Pd", "4i", 0, 0.5, 0.1234], ["Pd", "4i", 0, 0.5, 0.3752], ["Pt", "1b", 0, 0, 0.5], ["Pt", "2g", 0, 0, 0.2515]], "relaxed_in": "r²SCAN", "starting_structure": "a calculated one from the Alexandria database"}, "ground_state": {"method": "r²SCAN", "program": "our DFT code", "energy_above_hull_meV_per_atom": 21, "magnetic_order": "ferromagnetic"}, "notes_on_the_results": {"notes": ["Within 1.5 eV of the Fermi level the density of states, per eV and atom and averaged over about 0.1 eV, is highest (1.88) at the lower end of that range. Within 1.5 eV of the Fermi level it is lowest (0.20) at +0.95 eV."]}, "run_times": {"this_property": ["Our DFT code, r²SCAN single point with density of states (16 atoms, 243 k-points, 1,445-point k-mesh for the density of states, spin-polarised): 4.4 min on 16 vCPUs (Intel Xeon)."]}}